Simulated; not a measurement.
{"formula": "K2NaVF6", "space_group": "R-3m", "property": "infrared spectrum", "method": {"name": "r²SCAN+U (U = 1 eV on V), from the harmonic vibrations at Γ and the Born charges, with those charges from Berry phases, and with the electronic permittivity in HSE06", "program": "dft", "known_error": "In our tests of r²SCAN on 200 measured infrared and Raman lines of 41 crystals, half of the frequencies were within 1.6% and nine in ten within 7%, soft ones worst, but no intensity was compared with a measurement; none of those tests was on a magnet."}, "notes": ["In our tests HSE06's electronic permittivity was 5% below the measured one in MnO, and 7 to 25% below PBEsol+U's in four oxides.", "By symmetry, the optical modes are 3A1g + 4Eg, seen in Raman spectra alone; 4A2u + 5Eu, seen in infrared spectra alone; and A1u + A2g, seen in neither.", "Only a few kinds of bond are examined in naming a mode's motion, so it may also stretch others.", "The lines are at their harmonic, transverse frequencies, and a negative one is imaginary. Stability away from Γ wasn't calculated. Intensities are areas, averaged over directions and for a mole of the formula as it's written. A relative one has the largest as 100, and is null where symmetry forbids the line. Brackets give the direction of the field that is absorbed. Only the main shares of the kinetic energy are given.", "The remaining notes are on the crystal's structure and ground state.", "In our tests on five chlorides and bromides, the gap in r²SCAN with a U was up to 1.5 eV too narrow. We have tested no fluoride, whose gap may be several eV too narrow.", "r²SCAN+U can choose the wrong magnetic order, or give one to a crystal that really has none.", "With a U, an order of the d orbitals can distort a crystal far more than it really does."], "caution": "The crystal's structure or ground state is in some doubt; see the notes after the results.", "values": {"infrared_active_lines": 9, "strongest_line_cm-1": null, "as_calculated_for_the_unstable_structure": {"strongest_line_cm-1": 527, "its_intensity_km_per_mol": 900, "total_intensity_km_per_mol": 2096, "highest_polar_longitudinal_frequency_cm-1": 606, "lines": [{"frequency_cm-1": -40, "symmetry": "Eg", "relative_intensity": null, "raman_active": true, "kinetic_energy": "F 100%", "motion": "turns VF₆ groups"}, {"frequency_cm-1": -35, "symmetry": "A2g", "relative_intensity": null, "raman_active": false, "kinetic_energy": "F 100%", "motion": "turns VF₆ groups"}, {"frequency_cm-1": 103, "symmetry": "A2u (∥ c)", "relative_intensity": 15, "raman_active": false, "kinetic_energy": "K 69%, F 25%"}, {"frequency_cm-1": 106, "symmetry": "Eu (⊥ c)", "relative_intensity": 30, "raman_active": false, "kinetic_energy": "K 69%, F 24%"}, {"frequency_cm-1": 107, "symmetry": "A1g", "relative_intensity": null, "raman_active": true, "kinetic_energy": "K 98%"}, {"frequency_cm-1": 108, "symmetry": "Eg", "relative_intensity": null, "raman_active": true, "kinetic_energy": "K 99%"}, {"frequency_cm-1": 153, "symmetry": "Eu (⊥ c)", "relative_intensity": 0, "raman_active": false, "kinetic_energy": "F 98%", "motion": "bends VF₆ groups"}, {"frequency_cm-1": 185, "symmetry": "A1u", "relative_intensity": null, "raman_active": false, "kinetic_energy": "F 100%", "motion": "bends VF₆ groups"}, {"frequency_cm-1": 231, "symmetry": "A2u (∥ c)", "relative_intensity": 14, "raman_active": false, "kinetic_energy": "Na 52%, F 41%"}, {"frequency_cm-1": 234, "symmetry": "Eu (⊥ c)", "relative_intensity": 24, "raman_active": false, "kinetic_energy": "Na 58%, F 38%"}, {"frequency_cm-1": 244, "symmetry": "Eg", "relative_intensity": null, "raman_active": true, "kinetic_energy": "F 99%", "motion": "bends VF₆ groups"}, {"frequency_cm-1": 247, "symmetry": "A1g", "relative_intensity": null, "raman_active": true, "kinetic_energy": "F 98%", "motion": "bends VF₆ groups"}, {"frequency_cm-1": 303, "symmetry": "A2u (∥ c)", "relative_intensity": 0, "raman_active": false, "kinetic_energy": "Na 38%, V 34%, F 29%", "motion": "bends VF₆ groups"}, {"frequency_cm-1": 309, "symmetry": "Eu (⊥ c)", "relative_intensity": 0, "raman_active": false, "kinetic_energy": "F 37%, V 32%, Na 31%", "motion": "bends VF₆ groups"}, {"frequency_cm-1": 360, "symmetry": "Eg", "relative_intensity": null, "raman_active": true, "kinetic_energy": "F 100%", "motion": "stretches V–F antisymmetrically"}, {"frequency_cm-1": 520, "symmetry": "A2u (∥ c)", "relative_intensity": 49, "raman_active": false, "kinetic_energy": "F 63%, V 37%", "motion": "stretches V–F antisymmetrically"}, {"frequency_cm-1": 527, "symmetry": "Eu (⊥ c)", "relative_intensity": 100, "raman_active": false, "kinetic_energy": "F 59%, V 40%", "motion": "stretches V–F antisymmetrically"}, {"frequency_cm-1": 557, "symmetry": "A1g", "relative_intensity": null, "raman_active": true, "kinetic_energy": "F 100%", "motion": "stretches V–F symmetrically"}]}}, "structure": {"cell": {"a": 5.854, "c": 14.425}, "sites": [["K", "6c", 0, 0, 0.2488], ["Na", "3a", 0, 0, 0], ["V", "3b", 0, 0, 0.5], ["F", "18h", 0.1559, 0.8441, 0.5778]], "relaxed_in": "r²SCAN+U (U = 1 eV on V)", "starting_structure": "a calculated one from the Materials Project"}, "ground_state": {"method": "r²SCAN+U", "program": "dft", "energy_above_hull_meV_per_atom": 0, "magnetic_order": "ferromagnetic", "kind_of_order_is_decided_in_this_method": false}, "notes_on_the_results": {"notes": ["No line or strength counts as a value, since the structure is unstable.", "The Born charges, as means over directions and each element's atoms, are 1.18 for K, 1.15 for Na, 2.99 for V and −1.08 for F. A line's dipole needn't follow from the mean Born charges, since their principal values run from −1.61 to −0.79 for F. A flat surface's strongest phonon polariton, at which the permittivity is −1, lies at 577 cm⁻¹.", "An imaginary frequency means that in r²SCAN+U the crystal would distort along that vibration. Moving the atoms along the vibration at 40i cm⁻¹ would lower the space group to C2/m, or further, depending on how its components are combined.", "The remaining notes are on the crystal's structure and ground state.", "The crystal's structure is within 0.1 Å of space group Fm-3m.", "The crystal's relaxation began in space group Fm-3m with 10 atoms in the primitive cell, and didn't keep that symmetry.", "The magnetic order is undecided, since the lowest states are too close to rank with confidence.", "The gap depends on the order: in r²SCAN+U and on the same k-points, another state, with opposed spins and no net moment, has a gap that is 0.08 eV wider."]}, "run_times": {"this_property": ["r²SCAN+U finite-difference Γ-point phonons with their ground state (10 atoms, 5×5×5 k-mesh, spin-polarised): 3.0 min on 16 vCPUs (AMD EPYC).", "r²SCAN+U single point with Berry-phase polarisation, 7 runs (10 atoms, 5×5×5 k-mesh, spin-polarised): 11 to 37 s each on 4 vCPUs (AMD EPYC), summing to 3.4 min.", "r²SCAN+U single point with Berry-phase polarisation, 2 runs (10 atoms, 5×5×5 k-mesh, spin-polarised): 17 to 27 s each on 16 vCPUs (AMD EPYC).", "HSE06 single point (10 atoms, 3×3×3 k-mesh, spin-polarised): 24 s on 16 vCPUs (AMD EPYC).", "HSE06 DFPT permittivity and Born charges with their ground state (10 atoms, 3×3×3 k-mesh, further k-points of its own for the field's response, spin-polarised): 1.7 min on 16 vCPUs (AMD EPYC).", "Together these used 1.8 vCPU-hours."]}}